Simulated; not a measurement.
{"formula": "La4CoCu", "space_group": "P2_1/m", "property": "plasma frequency and Fermi velocity", "method": {"name": "r²SCAN", "program": "The DFT code and BoltzTraP2 26.3.1", "known_error": "In our tests on 28 metals, its plasma frequencies missed the measured ones by 13% in the median and were mostly too high, most of all in the magnets Fe and FeSn, at 1.7 and 2.6 times the measured."}, "notes": ["BoltzTraP2 interpolated the bands from 3690 irreducible k-points. The sums over the Fermi surface are at 300 K, without spin–orbit coupling. The plasma frequency is Drude's, unscreened. All electrons are taken to have one mean free path λ, which isn't calculated. Correlations that make electrons heavier are left out.", "The remaining notes are on the crystal's structure and ground state.", "r²SCAN puts the magnetic metals Cr, Fe and Co too low in energy beside many of their compounds, so one that has been made can seem unstable, most of all where that element is among its competing phases."], "structure": {"cell": {"a": 6.488, "b": 7.205, "c": 7.819, "beta": 109.78}, "sites": [["La", "2e", 0.0572, 0.25, 0.4045], ["La", "2e", 0.0445, 0.25, 0.8631], ["La", "4f", 0.4812, 0.0111, 0.2614], ["Co", "2e", 0.7482, 0.25, 0.5709], ["Cu", "2e", 0.7054, 0.25, 0.0549]], "relaxed_in": "r²SCAN", "starting_structure": "a calculated one from the Alexandria database"}, "values": {"plasma_frequency_eV": 2.63, "rms_fermi_velocity_1e5_m_per_s": 2.73, "resistivity_times_mean_free_path_1e-16_ohm_m2": 21.1, "lowest_plasma_frequency_eV": 2.32, "highest_plasma_frequency_eV": 3.12, "resistivity_times_mean_free_path_along_best_axis_1e-16_ohm_m2": 15.3, "resistivity_times_mean_free_path_along_worst_axis_1e-16_ohm_m2": 27.3}, "ground_state": {"method": "r²SCAN", "program": "dft", "energy_above_hull_meV_per_atom": 63, "magnetic_order": "none"}, "notes_on_the_results": {"notes": ["The plasma frequency is 3.12 eV at 2° from [101], 2.39 at 9° from [10−1] and 2.32 along b, with a root mean square of 2.63. On their own k-mesh, these sums have 1.02 states per eV and atom at the Fermi level.", "The resistivity times λ is 15.3 × 10⁻¹⁶ Ω m² at 4° from [101], 24.9 at 7° from [10−1] and 27.3 along b, with a harmonic mean of 21.1."]}, "run_times": {"this_property": ["r²SCAN single point with band energies, 13 runs (12 atoms, 150 k-points): from 22 s (bands at 66 k-points) to 78 s (bands at 922 k-points) on 16 vCPUs (AMD EPYC), summing to 9.9 min.", "BoltzTraP2, band interpolation and Boltzmann transport, 4 runs (12 atoms): from 3 s (9 bands, 66 irreducible k-points) to 14 s (10 bands, 1,316 irreducible k-points) on 4 vCPUs (AMD EPYC), summing to 26 s.", "BoltzTraP2, band interpolation and Boltzmann transport (12 atoms, 10 bands, 3,690 irreducible k-points): 38 s on 32 vCPUs (Intel Xeon).", "Together these used 3.0 vCPU-hours."]}}